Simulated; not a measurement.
{"formula": "BiTeI", "space_group": "P3m1", "property": "relaxed structure and ground state", "method": {"name": "vdW-DF2", "program": "VASP 6.6.1", "in_general": "The crystal is relaxed with density functional theory in VASP, a plane-wave PAW code, using vdW-DF2, a nonlocal van der Waals functional, with spin. DFT starts from a learned potential's guess (PET-MAD or PET-OMat) where that lies near the starting structure, and from the starting structure too where the guess goes far. A few collinear magnetic orders are tried wherever a moment survives, and the relaxation keeps the starting symmetry unless such an order lowers it. All this is at 0 K, for perfectly ordered crystals, without zero-point energy, spin–orbit coupling or a Hubbard U. VASP gives the energies, forces and stresses, and our own optimiser moves the atoms and the cell, with the stress corrected for the finite cutoff.", "caveats": ["Spin–orbit coupling, which is left out, may narrow or close this gap. In our tests on 266 insulators with bismuth, pooled over methods from PBE and r²SCAN to hybrids and G₀W₀, it took 0.45 eV off the gap in the median, and up to 1.7.", "It is sometimes given in P3, a subgroup of this structure's P3m1."]}, "values": {"volume_Å3_per_atom": 43.58, "density_g_per_cm3": 5.89, "formation_energy_eV_per_atom": -0.369, "band_gap_eV": 1.04, "least_direct_gap_eV": 1.08, "magnetic_order": "none"}, "structure": {"cell": {"a": 4.575, "c": 7.212}, "sites": [["Bi", "1a", 0, 0, 0], ["Te", "1b", "1/3", "2/3", 0.2391], ["I", "1c", "2/3", "1/3", 0.6971]], "relaxed_in": "vdW-DF2", "starting_structure": "a calculated one from the Materials Project", "before_relaxation": {"space_group": "P3m1", "cell": {"a": 4.396, "c": 7.223}, "sites": [["Bi", "1a", 0, 0, 0], ["Te", "1b", "1/3", "2/3", 0.2345], ["I", "1c", "2/3", "1/3", 0.7102]]}}, "notes_on_the_results": {"notes": ["Relaxed BiTeI: space group P3m1, 3 atoms in the primitive cell, 43.58 Å³ per atom, 5.89 g/cm³", "Neighbours: Bi has 3 Te at 3.15 Å and 3 I at 3.43 Å [BiTe₃I₃ octahedron, angles 84 to 93°]. Te has 3 Bi at 3.15 Å. I has 3 Bi at 3.43 Å.", "The strongest bonds, judged by their lengths, form layers, and the shortest contact between those is Te–I at 4.23 Å.", "Formation energy: −0.369 eV per atom, from rhombohedral Bi (space group R-3m), trigonal Te (space group P3_121) and solid I₂ (space group Cmce).", "Magnetism: no moments survive from a start with parallel spins.", "Band gap (vdW-DF2): 1.04 eV, indirect, from a point near k = (0.06, 0, 0.46) to A. At their nearest, the two edges' k-points lie 0.11 Å⁻¹ apart. The least direct gap is 1.08 eV, at A. Spin–orbit coupling, which is left out, may narrow or close this gap. In our tests on 266 insulators with bismuth, pooled over methods from PBE and r²SCAN to hybrids and G₀W₀, it took 0.45 eV off the gap in the median, and up to 1.7. Here k is in the reciprocal axes of the conventional cell."]}, "run_times": {"this_calculation": ["VASP, vdW-DF2 single point (3 atoms, 48 k-points, spin-polarised, light settings): 52 s on 16 vCPUs (AMD EPYC).", "The learned potential PET-OMat, finite-difference Hessian to precondition DFT's relaxation, 2 runs (3 atoms): 7 to 8 s each on 4 vCPUs (AMD EPYC).", "VASP, vdW-DF2 relaxation, 2 runs (3 atoms, 4 steps): 60 s (48 k-points) and 91 s (240 k-points) on 16 vCPUs (AMD EPYC).", "VASP, vdW-DF2 single point with band energies (3 atoms, 100 k-points, bands at 96 k-points): 62 s on 16 vCPUs (AMD EPYC).", "Together these used 72 vCPU-minutes."]}}